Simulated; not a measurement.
{"material": "amorphous Si₇₀W₁₅Zr₁₅ oxide", "family": "optical oxide films and glasses", "design": {"base": "Si", "second": "W", "second_percent": 15, "third": "Zr", "third_percent": 15, "fourth": null, "fourth_percent": 0}, "nominal_atomic_percent": {"O": 68.25, "Si": 22.22, "W": 4.76, "Zr": 4.76}, "method": "One cell of this glass, which learned potentials quenched from the melt and DFT then relaxed. One cell's values scatter about the glass's. Springs kept the hot anions from pairing. So fast a quench leaves more disorder than a real glass has, and the composition may really crystallise or unmix. VASP then calculated the cells in r²SCAN+rVV10 at one k-point, without spin. A cell counts as relaxed if no force is over 0.15 eV/Å. A learned potential proposes how the ions follow a strain or a field, and directions in which it slides are pinned. That can leave one cell's modulus a fifth too high. The moduli are Voigt's averages, an upper bound. Neighbours are counted within 1.32 times the cation's usual distance to its three nearest anions, and their means are over the cations. The mean bond length averages each kind of bond's median. The formation energy is from the elements' crystals and molecules, whose runs had their own cutoff and k-meshes, with no correction. The electrons' responses are plain r²SCAN's. The spectrum is of independent electrons on a finer mesh, with the empty bands raised by HSE06's shift. Tauc's line is fitted where α is 30,000 to 200,000 per cm, and no gap is given where it ends well below the cells' lowest transitions. The index is at 633 nm, from ε∞ in a finite field, with that spectrum's dispersion.", "check_against_measurements": {"summary": "Against measurements on dense films and bulk glasses of oxides and oxynitrides, this method's mean error, and its root-mean-square error in a change, were: density 1% low and 5% (45 cases); Young's modulus 18% low and 21% (29 cases); index 1% high and 3% (34 cases); dielectric constant κ 3% low and 37% (76 cases); Tauc gap 13% low and 23% (31 cases, and 1 with no value). Over amorphous materials of all sorts, they were 1% high and 2% for 50 bond lengths, and 1% high and 13% for 53 coordination numbers. No formation energy or thermal conductivity was compared.", "properties": {"density": {"bar": "met", "least_change_taken_as_resolved": "12%"}, "Young's modulus": {"bar": "missed, with an error in a change of 21% (23% among films), against a bar of 11% and 64% for predicting no change", "least_change_taken_as_resolved": "26%"}, "refractive index": {"bar": "missed, with an error in a change of 4.1% among films, against a bar of 3.5% and 19% for predicting no change", "least_change_taken_as_resolved": "7%"}, "dielectric constant κ": {"bar": "missed, with an error in a change of 37% (45% among films), against a bar of 15% and 90% for predicting no change", "least_change_taken_as_resolved": "57%"}, "Tauc gap": {"bar": "missed, with an error in a change of 23%, against a bar of 9% and 39% for predicting no change", "least_change_taken_as_resolved": "26%"}, "mean bond length": {"bar": "missed, with an error in a change of 2.7% among films, against a bar of 2% and 22% for predicting no change", "least_change_taken_as_resolved": "4%"}, "mean coordination number": {"bar": "missed, with an error in a change of 13% (15% among films), against a bar of 10% and 69% for predicting no change", "least_change_taken_as_resolved": "17%"}}}, "atoms_in_the_cell": {"O": 69, "Si": 22, "W": 5, "Zr": 5}, "density_g_per_cm3": 3.384, "youngs_modulus_gpa": 60.651, "mean_coordination": 4.406, "mean_bond_length_angstrom": 1.745, "formation_energy_ev_per_atom": -2.902, "static_dielectric_constant": 5.75, "refractive_index": 1.64, "tauc_gap_ev": 4.28, "bulk_modulus_gpa": 32.955, "shear_modulus_gpa": 25.414, "electronic_dielectric_constant": 2.622, "hse06_gap_between_levels_at_gamma_ev": 4.688, "failures": [], "structure_from_the_learned_potential": {"cubic_cell_side_angstrom": 11.603, "positions_angstrom": {"O": [[3.145, 10.558, 5.338], [6.088, 2.678, 1.492], [1.254, 3.584, 6.584], [8.469, 1.963, 9.483], [6.411, 2.054, 7.841], [11.596, 6.043, 11.267], [9.899, 2.224, 3.875], [10.91, 2.841, 9.685], [6.36, 5.097, 3.478], [4.371, 5.844, 5.025], [10.553, 4.871, 7.346], [4.641, 2.578, 3.927], [1.602, 0.883, 4.148], [3.366, 10.969, 9.218], [10.383, 8.944, 9.268], [7.926, 9.034, 1.137], [0.477, 8.834, 11.466], [2.26, 6.308, 7.015], [8.812, 0.431, 2.332], [10.316, 7.769, 1.259], [8.261, 8.828, 4.194], [1.713, 2.24, 8.784], [6.132, 4.166, 5.888], [4.068, 9.37, 2.492], [8.099, 4.062, 7.919], [10.053, 10.859, 0.334], [3.821, 8.38, 9.652], [9.079, 0.073, 4.984], [3.809, 3.676, 0.602], [4.794, 0.237, 2.235], [9.138, 4.138, 5.371], [5.297, 0.327, 5.757], [11.447, 0.522, 2.203], [9.157, 9.616, 6.922], [6.416, 3.572, 9.988], [3.906, 6.736, 2.574], [10.852, 8.205, 5.848], [1.104, 4.72, 8.977], [0.396, 6.021, 5.31], [4.57, 5.955, 10.546], [7.206, 1.625, 3.945], [2.12, 9.114, 7.707], [1.285, 11.341, 10.743], [10.146, 9.881, 2.871], [3.6, 2.564, 6.932], [8.642, 4.119, 2.72], [8.762, 7.014, 7.895], [0.063, 7.085, 7.78], [2.501, 7.653, 4.626], [11.135, 4.465, 3.461], [2.486, 7.153, 0.112], [2.199, 11.075, 2.116], [10.5, 0.285, 9.076], [6.926, 5.289, 0.95], [6.159, 7.984, 2.968], [2.205, 5.119, 3.727], [4.955, 7.957, 0.496], [8.414, 6.632, 2.713], [5.721, 9.438, 5.075], [4.632, 9.741, 7.372], [9.918, 2.321, 7.304], [3.271, 1.395, 11.105], [2.025, 2.065, 1.797], [0.527, 10.328, 5.368], [0.638, 6.692, 2.505], [3.73, 10.56, 0.121], [1.401, 3.29, 11.201], [1.644, 0.806, 6.654], [6.717, 6.908, 5.33]], "Si": [[8.771, 1.095, 3.816], [2.642, 2.618, 0.384], [1.392, 0.794, 2.556], [5.941, 5.479, 5.003], [9.383, 3.843, 6.963], [3.697, 10.697, 1.715], [3.48, 9.505, 8.502], [7.548, 5.273, 2.415], [0.652, 5.588, 3.755], [10.149, 11.236, 1.867], [2.055, 2.269, 7.202], [4.799, 7.988, 2.098], [3.246, 6.347, 4.007], [6.693, 8.297, 4.482], [9.963, 1.779, 8.87], [0.85, 3.265, 9.703], [1.748, 11.422, 5.375], [4.713, 10.439, 5.898], [3.943, 7.381, 10.936], [2.879, 11.487, 10.662], [9.722, 3.818, 3.886], [7.33, 2.931, 8.832]], "W": [[0.785, 5.298, 7.242], [10.011, 8.133, 7.694], [8.982, 8.328, 2.249], [0.68, 7.24, 0.643], [5.691, 1.714, 2.863]], "Zr": [[5.377, 2.312, 6.23], [1.339, 8.064, 6.182], [11.155, 10.488, 10.363], [5.492, 4.449, 11.451], [9.997, 9.938, 5.146]]}}, "structure_relaxed_by_dft": {"cubic_cell_side_angstrom": 11.497, "positions_angstrom": {"O": [[3.103, 10.466, 5.231], [5.966, 2.67, 1.468], [1.216, 3.522, 6.542], [8.406, 1.827, 9.378], [6.34, 1.94, 7.78], [11.486, 6.015, 11.069], [9.805, 2.142, 3.927], [10.778, 2.813, 9.59], [6.362, 5.019, 3.47], [4.382, 5.829, 4.997], [10.449, 4.853, 7.301], [4.515, 2.659, 3.898], [1.513, 0.912, 4.152], [3.318, 10.936, 9.13], [10.26, 8.817, 9.243], [7.842, 8.927, 1.096], [0.561, 8.802, 11.356], [2.259, 6.263, 6.946], [8.661, 0.437, 2.337], [10.273, 7.732, 1.193], [8.206, 8.761, 4.125], [1.7, 2.21, 8.761], [6.119, 4.133, 5.893], [4.016, 9.227, 2.459], [8.025, 3.968, 7.882], [9.919, 10.802, 0.299], [3.792, 8.344, 9.523], [8.837, 0.033, 5.004], [3.727, 3.776, 0.652], [4.712, 0.226, 2.303], [9.043, 4.133, 5.309], [5.252, 0.357, 5.539], [11.303, 0.598, 2.151], [9.039, 9.531, 6.909], [6.36, 3.446, 9.941], [3.899, 6.603, 2.51], [10.663, 8.089, 5.78], [1.117, 4.691, 8.922], [0.394, 5.97, 5.247], [4.579, 5.891, 10.336], [7.092, 1.703, 3.945], [2.085, 9.083, 7.599], [1.271, 11.344, 10.717], [10.062, 9.826, 2.828], [3.57, 2.518, 6.893], [8.602, 4.017, 2.647], [8.618, 6.909, 7.875], [0.08, 7.056, 7.7], [2.472, 7.576, 4.538], [11.08, 4.346, 3.428], [2.5, 7.046, 0.052], [2.131, 10.942, 2.163], [10.489, 0.238, 8.901], [6.882, 5.278, 0.932], [6.137, 7.859, 2.918], [2.227, 5.009, 3.716], [4.953, 7.862, 0.443], [8.429, 6.544, 2.704], [5.666, 9.34, 4.988], [4.604, 9.743, 7.279], [9.845, 2.278, 7.188], [3.293, 1.476, 11.018], [2.055, 2.054, 1.83], [0.506, 10.195, 5.32], [0.669, 6.571, 2.436], [3.693, 10.511, 0.143], [1.327, 3.278, 11.164], [1.61, 0.752, 6.655], [6.736, 6.847, 5.307]], "Si": [[8.619, 1.075, 3.835], [2.614, 2.661, 0.423], [1.351, 0.805, 2.554], [5.943, 5.433, 4.986], [9.296, 3.809, 6.896], [3.632, 10.584, 1.741], [3.444, 9.482, 8.397], [7.532, 5.207, 2.386], [0.679, 5.492, 3.707], [10.018, 11.186, 1.833], [2.027, 2.223, 7.177], [4.778, 7.868, 2.042], [3.246, 6.262, 3.96], [6.658, 8.21, 4.426], [9.896, 1.717, 8.747], [0.82, 3.245, 9.652], [1.705, 11.314, 5.34], [4.67, 10.368, 5.776], [3.947, 7.305, 10.763], [2.868, 11.463, 10.584], [9.652, 3.739, 3.849], [7.263, 2.813, 8.774]], "W": [[0.794, 5.252, 7.184], [9.875, 8.03, 7.662], [8.932, 8.259, 2.205], [0.706, 7.167, 0.592], [5.569, 1.746, 2.875]], "Zr": [[5.342, 2.297, 6.173], [1.291, 8.022, 6.076], [11.089, 10.397, 10.277], [5.445, 4.419, 11.35], [9.874, 9.852, 5.124]]}}, "run_times": ["melt and quench on the learned potential PET-MAD-S 1.6 (with VASP's single points, to correct its pressure), 6 runs (97 to 101 atoms): 7,277 to 13,221 s each on 4 vCPUs (AMD EPYC).", "r²SCAN+rVV10 relaxation in VASP, 6 runs (97 to 101 atoms): 426 to 642 s each on 16 vCPUs (AMD EPYC, Intel Xeon).", "r²SCAN response to a field in VASP, 4 runs (97 to 101 atoms): 2,738 to 3,176 s each on 16 vCPUs (AMD EPYC).", "r²SCAN response to a field in VASP (again, by damped steps, as the Born charges had missed their sum rule) (101 atoms): 2,439 s on 16 vCPUs (AMD EPYC).", "r²SCAN+rVV10 force constants in VASP, 4 runs (97 to 101 atoms): 573 to 925 s each on 16 vCPUs (AMD EPYC).", "r²SCAN+rVV10 elastic constants in VASP, 5 runs (97 to 101 atoms): 970 to 1,426 s each on 16 vCPUs (AMD EPYC).", "HSE06 levels in VASP, 4 runs (97 to 101 atoms): 98 to 277 s each on 16 vCPUs (AMD EPYC, Intel Xeon).", "r²SCAN optical spectrum in VASP, 4 runs (97 to 101 atoms): 560 to 825 s each on 16 vCPUs (AMD EPYC).", "r²SCAN+rVV10 elastic constants in VASP, with no result: 1,270 s on 16 vCPUs (AMD EPYC)."]}